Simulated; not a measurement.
{"formula": "CaZn3Ge2", "space_group": "C2/m", "property": "plasma frequency and Fermi velocity", "method": {"name": "r²SCAN", "program": "The DFT code and BoltzTraP2 26.3.1", "known_error": "In our tests on 28 metals, its plasma frequencies missed the measured ones by 13% in the median and were mostly too high, most of all in the magnets Fe and FeSn, at 1.7 and 2.6 times the measured."}, "notes": ["BoltzTraP2 interpolated the bands from 770 irreducible k-points. The sums over the Fermi surface are at 300 K, without spin–orbit coupling. The plasma frequency is Drude's, unscreened. All electrons are taken to have one mean free path λ, which isn't calculated. Correlations that make electrons heavier are left out."], "structure": {"cell": {"a": 16.056, "b": 4.072, "c": 7.543, "beta": 114.91}, "sites": [["Ca", "4i", 0.1427, 0, 0.0565], ["Zn", "4i", 0.0474, 0, 0.3997], ["Zn", "4i", 0.3177, 0, 0.5554], ["Zn", "4i", 0.4005, 0, 0.3204], ["Ge", "4i", 0.2063, 0, 0.7086], ["Ge", "4i", 0.4857, 0, 0.8221]], "relaxed_in": "r²SCAN", "starting_structure": "a calculated one from the Alexandria database"}, "values": {"plasma_frequency_eV": 3.03, "rms_fermi_velocity_1e5_m_per_s": 5.79, "resistivity_times_mean_free_path_1e-16_ohm_m2": 34.0, "lowest_plasma_frequency_eV": 1.78, "highest_plasma_frequency_eV": 3.89, "resistivity_times_mean_free_path_along_best_axis_1e-16_ohm_m2": 22.4, "resistivity_times_mean_free_path_along_worst_axis_1e-16_ohm_m2": 80.7}, "ground_state": {"method": "r²SCAN", "program": "dft", "energy_above_hull_meV_per_atom": 82, "magnetic_order": "none"}, "notes_on_the_results": {"notes": ["The plasma frequency is 3.89 eV along b, 3.05 at 6° from c and 1.78 at 6° from the normal to the bc plane, with a root mean square of 3.03. On their own k-mesh, these sums have 0.20 states per eV and atom at the Fermi level.", "The resistivity times λ is 22.4 × 10⁻¹⁶ Ω m² along b, 32.0 at 11° from c and 80.7 at 11° from the normal to the bc plane, with a harmonic mean of 34.0."]}, "run_times": {"this_property": ["r²SCAN single point with band energies, 5 runs (12 atoms, 192 k-points): from 12 s (bands at 112 k-points) to 30 s (bands at 770 k-points) on 16 vCPUs (AMD EPYC), summing to 91 s.", "BoltzTraP2, band interpolation and Boltzmann transport, 3 runs (12 atoms, 5 bands): from 4 s (282 irreducible k-points) to 7 s (770 irreducible k-points) on 4 vCPUs (AMD EPYC), summing to 16 s.", "Together these used 25 vCPU-minutes."]}}